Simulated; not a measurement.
{"formula": "V2CoRh3", "space_group": "Cmmm", "property": "magnetic ground state among collinear orders", "method": {"name": "r²SCAN", "program": "dft", "known_error": "On metals of V to Ni other than oxides and halides in our tests, it told rightly whether a magnet has a net moment or is an antiferromagnet in 82 of 96, made strong magnets' net moments 14% too large on average, and gave moments to 13 of 22 that have no magnetic order. Its competing phases and elements may have used any of our builds. Put on one zero, their energies agreed within 0.13 meV per atom in nine of ten, but about one magnetic run in fifty ended in another state."}, "notes": ["The moments are spins alone, and a site's is that within a sphere whose radius is about 0.4 of its atom's shortest bond.", "A label such as Rh1 counts that element's sites, in the structure's order.", "The polarisation is averaged over about 0.1 eV.", "Moments that are too large can reverse the polarisation's sign, as they do in iron.", "r²SCAN puts the magnetic metals Cr, Fe and Co too low in energy beside many of their compounds, so one that has been made can seem unstable, most of all where that element is among its competing phases.", "In our tests r²SCAN made most magnetic metals' net moments too large, a few by over half. A weak moment can be several times too large, and even a large one may not be real."], "caution": "Some of these results are doubtful; see the notes after them.", "structure": {"cell": {"a": 3.788, "b": 11.535, "c": 3.595}, "sites": [["V", "4i", 0, 0.3406, 0], ["Co", "2a", 0, 0, 0], ["Rh", "2c", 0.5, 0, 0.5], ["Rh", "4j", 0, 0.1665, 0.5]], "relaxed_in": "r²SCAN", "starting_structure": "a calculated one from the Alexandria database"}, "values": {"magnetic_order": "ferrimagnetic", "kind_of_order_is_decided_in_this_method": true, "net_moment_μB_per_formula_unit": 0.22, "magnetisation_T": 0.033, "site_moments_μB": {"V": 1.03, "Co": -1.73, "Rh1": -0.27, "Rh2": -0.13}, "spin_polarisation_at_fermi_level_percent": 47, "list_of_orders": [{"order": "the ground state's order (spins opposed in all of the Co–V pairs at 2.64 Å, none of the V–V pairs at 2.82 Å and none at 3.59 Å)", "energy_meV_per_magnetic_atom": 0}, {"order": "spins opposed in all of the Co–V pairs at 2.64 Å, none of the V–V pairs at 2.82 Å and all at 3.59 Å (0.7 μB on V)", "energy_meV_per_magnetic_atom": 26}, {"order": "spins opposed in all of the Co–V pairs at 2.64 Å, all of the V–V pairs at 2.82 Å and none at 3.59 Å", "energy_meV_per_magnetic_atom": 34}]}, "ground_state": {"method": "r²SCAN", "program": "dft", "energy_above_hull_meV_per_atom": 17}, "notes_on_the_results": {"notes": ["By their coarse meshes of k-points, the list's energies can be several meV off.", "Spins are opposed in all of the Co–V pairs at 2.64 Å and in none of the V–V pairs at 2.82 Å.", "This is the lowest state found from 14 collinear starts. The list's distances and energies, per V or Co atom, are from rougher runs with fewer k-points, on the structure relaxed from parallel spins. Some spins of a parallel start turned over by themselves, so there is no relaxed parallel state to compare with. The list leaves out further states, from +40 up."]}}